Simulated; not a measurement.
{"formula": "RuPS", "space_group": "P2_1/c", "property": "relaxed structure and formation energy", "method": {"name": "r²SCAN", "program": "dft", "known_error": "On compounds other than oxides and halides in our tests, it missed measured formation enthalpies by 0.06 eV per atom and volumes by 1.6% on average. Its competing phases and elements may have used one too. Put on one zero, their energies agreed within 0.13 meV per atom in nine of ten, but about one magnetic run in fifty ended in another state."}, "notes": ["A learned potential took the relaxation's first steps, and DFT finished it. No distortion of lower symmetry was looked for, except any that an order of spins or orbitals brings, so the crystal may be unstable against one.", "The hull is built from a list of measured and predicted phases of these elements, in the same method. Most of those were relaxed by a learned potential and then loosely by DFT, which in a few left the potential's cell as it was.", "In our tests the cohesive energies of 22 transition metals missed by 0.4 eV per atom on average, and a compound carries its elements' errors in proportion.", "The formation energy is relative to hcp Ru, black P (measured enthalpies usually start from red P or else from white P, which lies higher) and orthorhombic S₈.", "The relaxed crystal is itself among the listed phases, one from the Materials Project."], "caution": "Some of these results are doubtful; see the notes after them.", "values": {"formation_energy_eV_per_atom": -0.685, "energy_above_hull_meV_per_atom": 92, "cohesive_energy_eV_per_atom": 4.9, "band_gap_eV": 0.69, "gap_is_direct": false, "least_direct_gap_eV": 1.2, "density_g_per_cm3": 6.04, "volume_Å3_per_atom": 15.03, "magnetic_order": "none", "dimensions_of_bonding": 3, "is_polar": false, "nearest_neighbours_Å": {"P–S": 2.23, "Ru–S": 2.32}, "neighbours": {"Ru": "3 S (1 at 2.32, 1 at 2.33 and 1 at 2.34 Å), 3 P (1 at 2.38, 1 at 2.39 and 1 at 2.40 Å) and 1 Ru at 2.85 Å [RuS₃P₃ octahedron, angles 78 to 104°]", "P": "1 S at 2.23 Å and 3 Ru (1 at 2.38, 1 at 2.39 and 1 at 2.40 Å)", "S": "1 P at 2.23 Å and 3 Ru (1 at 2.32, 1 at 2.33 and 1 at 2.34 Å)"}, "lowest_mixture_of_other_formulas": [{"formula": "RuP2", "space_group": "Pnnm", "share_of_atoms": 0.5, "formation_energy_eV_per_atom": -0.69, "structure_is_from": "the Materials Project"}, {"formula": "RuS2", "space_group": "Pa-3", "share_of_atoms": 0.5, "formation_energy_eV_per_atom": -0.703, "structure_is_from": "the Materials Project"}], "energy_above_that_mixture_meV_per_atom": 12}, "measured": ["Measured: density 6.04 g/cm³ (arsenopyrite type, 298 K, X-ray density)."], "structure": {"cell": {"a": 5.747, "b": 5.772, "c": 5.812, "beta": 110.7}, "sites": [["Ru", "4e", 0.226, 0.0023, 0.2073], ["P", "4e", 0.3489, 0.1216, 0.6278], ["S", "4e", 0.1646, 0.6211, 0.309]], "relaxed_in": "r²SCAN", "before_relaxation": {"source": "a calculated one from the Materials Project", "space_group": "P2_1/c", "cell": {"a": 5.744, "b": 5.772, "c": 5.811, "beta": 110.6}, "sites": [["Ru", "4e", 0.2262, 0.0025, 0.2072], ["P", "4e", 0.3488, 0.1214, 0.6276], ["S", "4e", 0.1647, 0.6208, 0.3086]]}}, "notes_on_the_results": {"notes": ["With a gap as narrow as this crystal's, r²SCAN can put the wrong valley lowest, as it does in Ge.", "Through its 3 S, Ru shares an edge with 1 Ru, and corners with 4 Ru (Ru–S–Ru 120 to 124°). That count leaves out P.", "The crystal lies 92 meV per atom above another structure of this formula, one from our own calculations in space group P2_1/c too but with its atoms arranged differently. That structure has a formation energy of −0.777 eV per atom and 15.2 Å³ per atom, and is listed with 12 atoms in its primitive cell. On its own mesh of k-points, that structure's gap is 1.4 eV in r²SCAN.", "No moments survive from a start with parallel spins.", "The band gap is indirect, from the zone-boundary point k = (0.5, 0, 0) to Γ. The least direct gap lies at a point near k = (0.04, 0.35, 0.07). Here k is in the reciprocal axes of the conventional cell.", "At its size, the gap in r²SCAN is typically 20 to 40% too narrow, by our tests, and can be under half the real one."]}, "run_times": {"relaxation_and_ground_state": ["r²SCAN single point, 3 runs (12 atoms): from 11 s (48 k-points, spin-polarised) to 16 s (256 k-points) on 4 vCPUs (AMD EPYC), summing to 39 s.", "r²SCAN relaxation (12 atoms, 96 k-points, 8 steps): 8 s on 16 vCPUs (AMD EPYC).", "r²SCAN single point with band energies (12 atoms, 150 k-points, bands at 221 k-points): 11 s on 16 vCPUs (AMD EPYC).", "r²SCAN single point with band energies, 2 runs (12 atoms, 150 k-points): 9 s (bands at 24 k-points) and 14 s (bands at 49 k-points) on 4 vCPUs (AMD EPYC).", "Together these used 9.2 vCPU-minutes."]}}